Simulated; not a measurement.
{"formula": "Dy(H2PO2)3", "space_group": "C2/m", "property": "phonon spectrum", "method": {"name": "harmonic phonons by finite displacements in r²SCAN+rVV10", "program": "Our DFT code for the forces and phonopy 4.13 for the interpolation, with our own scripts for the force constants and sums", "known_error": "In our tests of r²SCAN, 11 of 136 crystals with a measured structure had an imaginary mode, and in 7 crystals whose lowest mode was at 20i to 73i cm⁻¹, VASP's lay within 9 cm⁻¹ of it."}, "notes": ["The force constants are from frozen waves at 6 distinct wavevectors, on a superlattice that is at least 11 Å across.", "The LO–TO splitting is from Born charges and ε∞ found by perturbation theory in our DFT code with r²SCAN.", "The zone's boundary is listed only where a wave doubles the cell.", "The dispersion's lines are in the reciprocal axes of the conventional cell, and run from Γ up to the wave that doubles the primitive cell. A point with * is interpolated, which is least sure for the lowest branches, and can make a real mode imaginary. At ζ = 0 the longitudinal modes have their shift for that direction. Only the lowest and the highest modes are listed, and … stands for the rest.", "A negative frequency is an imaginary one.", "Wavevectors q are in the reciprocal axes of the conventional cell.", "Our tests of these vibrations against measurement had no crystal with a partly filled 4f shell in the core.", "The remaining notes are on the crystal's structure and ground state.", "Dy is calculated as trivalent, with its 4f electrons held in the core, so their moment and levels are left out. Its PAW file is pslibrary's, regenerated with an added f projector that was set by agreement with VASP.", "The gap in r²SCAN+rVV10 is usually too narrow, but the 4f levels that are left out, above all Pr's and Tb's, can really lie inside a wide gap, and make the real one narrower still."], "caution": "Some of these results are doubtful; see the notes after them.", "structure": {"cell": {"a": 13.755, "b": 5.733, "c": 11.86, "beta": 121.88}, "sites": [["Dy", "2a", 0, 0, 0], ["Dy", "2c", 0, 0, 0.5], ["H", "4i", 0.2029, 0, 0.3887], ["H", "4i", 0.2829, 0, 0.2664], ["H", "4i", 0.3238, 0, 0.6464], ["H", "4i", 0.5152, 0, 0.7668], ["H", "8j", 0.2384, 0.1941, 0.8739], ["P", "4i", 0.1694, 0, 0.8566], ["P", "4i", 0.3093, 0, 0.3985], ["P", "4i", 0.4178, 0, 0.7779], ["O", "4i", 0.0657, 0, 0.7168], ["O", "4i", 0.1459, 0, 0.9679], ["O", "8j", 0.0847, 0.2762, 0.1562], ["O", "8j", 0.1287, 0.2755, 0.5353]], "relaxed_in": "r²SCAN+rVV10", "starting_structure": "a calculated one from the Materials Project"}, "values": {"has_imaginary_modes": true, "most_imaginary_frequency_cm-1": -86, "most_imaginary_at": "q = (0, 0, 1/2)", "highest_frequency_cm-1": 2478, "optical_frequencies_at_gamma_cm-1": [-85, -77, -32, 38, 50, 53, 53, 57, 72, 78, 94, 98, 99, 106, 109, 119, 129, 130, 134, 146, 154, 162, 169, 175, 178, 178, 191, 224, 226, 243, 253, 257, 269, 272, 273, 280, 280, 289, 305, 443, 451, 456, 465, 487, 493, 797, 804, 804, 808, 812, 824, 914, 914, 918, 921, 941, 941, 1057, 1066, 1068, 1071, 1076, 1076, 1077, 1078, 1087, 1102, 1102, 1105, 1135, 1138, 1142, 1143, 1144, 1149, 1150, 1150, 1156, 1167, 1172, 1208, 2396, 2396, 2428, 2430, 2462, 2466, 2466, 2468, 2472, 2473, 2476, 2477], "frequencies_at_zone_boundary_cm-1": {"q = (0, 0, 1/2)": [-86, -83, 20, 25, 26, 35, 42, 47, 52, 59, 60, 67, 69, 94, 96, 105, 106, 115, 126, 128, 128, 132, 142, 154, 163, 170, 170, 178, 182, 191, 216, 242, 254, 256, 268, 271, 274, 276, 280, 280, 289, 306, 446, 455, 460, 463, 490, 490, 797, 804, 804, 811, 814, 824, 914, 914, 918, 921, 941, 942, 1057, 1068, 1068, 1070, 1077, 1078, 1083, 1087, 1091, 1092, 1106, 1109, 1135, 1140, 1142, 1143, 1145, 1147, 1154, 1154, 1167, 1171, 1199, 1214, 2396, 2396, 2430, 2431, 2463, 2465, 2468, 2468, 2473, 2474, 2476, 2477], "q = (1, 0, 0)": [-81, -36, 24, 25, 32, 45, 52, 54, 56, 61, 67, 68, 75, 98, 98, 105, 112, 116, 121, 125, 127, 130, 136, 155, 158, 162, 168, 170, 179, 187, 214, 236, 237, 253, 267, 273, 276, 277, 283, 288, 309, 311, 441, 453, 460, 465, 486, 503, 797, 804, 805, 812, 820, 822, 914, 914, 918, 921, 941, 941, 1050, 1067, 1068, 1070, 1072, 1081, 1081, 1084, 1085, 1094, 1109, 1116, 1133, 1138, 1143, 1145, 1148, 1151, 1152, 1154, 1154, 1173, 1180, 1204, 2397, 2398, 2428, 2430, 2464, 2465, 2467, 2468, 2472, 2473, 2476, 2477], "q = (1, 0, 1/2)": [-68, -64, 32, 33, 36, 41, 42, 52, 55, 60, 64, 64, 82, 88, 103, 106, 107, 117, 124, 129, 132, 133, 134, 151, 158, 160, 173, 175, 175, 185, 223, 228, 248, 251, 268, 271, 278, 278, 279, 283, 306, 309, 443, 450, 463, 464, 493, 501, 797, 804, 805, 810, 822, 824, 914, 914, 918, 921, 941, 941, 1051, 1063, 1068, 1071, 1078, 1081, 1082, 1082, 1084, 1096, 1106, 1110, 1133, 1140, 1142, 1144, 1146, 1147, 1150, 1155, 1162, 1163, 1194, 1197, 2397, 2399, 2428, 2429, 2464, 2466, 2468, 2468, 2472, 2473, 2476, 2477], "q = (1/2, 1/2, 1/2)": [-51, -46, 27, 44, 46, 49, 51, 56, 72, 72, 75, 80, 88, 94, 105, 107, 112, 115, 122, 128, 139, 155, 160, 162, 167, 168, 172, 175, 188, 193, 218, 222, 232, 235, 252, 256, 271, 277, 280, 293, 317, 323, 444, 445, 463, 464, 486, 487, 796, 800, 805, 815, 816, 822, 914, 914, 924, 924, 937, 937, 1060, 1063, 1064, 1066, 1074, 1078, 1080, 1082, 1083, 1085, 1096, 1104, 1135, 1135, 1140, 1141, 1151, 1154, 1156, 1157, 1165, 1165, 1238, 1242, 2395, 2395, 2427, 2428, 2464, 2464, 2466, 2466, 2471, 2471, 2478, 2478], "q = (1/2, 1/2, 0)": [-48, -44, 39, 42, 43, 52, 54, 58, 65, 71, 72, 77, 84, 93, 106, 112, 115, 115, 120, 123, 138, 154, 160, 163, 165, 170, 173, 175, 186, 197, 218, 222, 230, 237, 247, 257, 272, 277, 280, 295, 315, 324, 441, 449, 460, 466, 482, 490, 796, 800, 805, 815, 816, 822, 914, 914, 924, 924, 937, 937, 1058, 1060, 1064, 1071, 1074, 1075, 1081, 1082, 1085, 1086, 1096, 1104, 1135, 1135, 1140, 1141, 1148, 1153, 1154, 1162, 1165, 1167, 1237, 1242, 2395, 2395, 2427, 2428, 2464, 2465, 2466, 2466, 2471, 2472, 2478, 2478]}, "dispersion_cm-1": {"(ζ, 0, 0)": {"ζ = 0": [-85, -77, -32, 0, 0, 0, 41, 50, 53, 53, 57, 72, 78, 94, 99, 99, 106, "…", 2468, 2472, 2473, 2476, 2477], "ζ = 1/2*": [-81, -69, 20, 22, 32, 34, 44, 45, 47, 61, 62, 64, 79, 95, 100, "…", 2468, 2472, 2473, 2476, 2477], "ζ = 1": [-81, -36, 24, 25, 32, 45, 52, 54, 56, 61, 67, 68, 75, 98, 98, "…", 2468, 2472, 2473, 2476, 2477]}, "(0, ζ, 0)": {"ζ = 0": [-85, -64, -32, 0, 0, 0, 38, 50, 53, 53, 57, 72, 82, 94, 99, 100, 106, "…", 2468, 2472, 2473, 2477, 2477], "ζ = 1/2*": [-50, -35, 32, 35, 44, 47, 50, 62, 67, 74, 75, 80, 88, 94, 104, "…", 2467, 2471, 2472, 2478, 2478], "ζ = 1": [-81, -36, 24, 25, 32, 45, 52, 54, 56, 61, 67, 68, 75, 98, 98, "…", 2468, 2472, 2473, 2476, 2477]}, "(0, 0, ζ)": {"ζ = 0": [-85, -77, -32, 0, 0, 0, 42, 50, 53, 53, 57, 72, 78, 99, 99, 99, 106, "…", 2468, 2473, 2474, 2476, 2477], "ζ = 1/4*": [-86, -80, -17, 13, 28, 28, 35, 45, 49, 57, 63, 69, 76, 96, 96, "…", 2468, 2473, 2474, 2476, 2477], "ζ = 1/2": [-86, -83, 20, 25, 26, 35, 42, 47, 52, 59, 60, 67, 69, 94, 96, "…", 2468, 2473, 2474, 2476, 2477]}}, "density_of_states": {"bin_width_cm-1": 200, "percent_of_modes": [29, 12, 6, 1, 11, 23, 2, 0, 0, 0, 0, 2, 10], "percent_imaginary": 2.2}, "mean_frequency_cm-1": null, "zero_point_energy_meV_per_atom": null, "vibrational_entropy_J_per_K_mol_atoms": null, "isochoric_heat_capacity_J_per_K_mol_atoms": null}, "ground_state": {"method": "r²SCAN+rVV10", "program": "our DFT code", "energy_above_hull_meV_per_atom": 75, "magnetic_order_without_4f_moments": "none"}, "notes_on_the_results": {"notes": ["There are imaginary modes at 6 of the 6 wavevectors that were calculated. The lowest calculated mode is 86i cm⁻¹ at q = (0, 0, 1/2). It has 47% of its kinetic energy on O, 27% on P and 26% on H. H moves furthest. So the crystal would distort at 0 K, unless zero-point motion prevents it. Heat can make such a structure stable, which harmonic phonons can't show.", "The optical frequencies at Γ are without the shift of the longitudinal modes, which takes none above the highest.", "The sums over the modes don't count as values, since they need every mode to be real. With every imaginary mode, which is 2.2% of all, taken as a real one of the same size, the sums over the zone give a mean frequency of 790 cm⁻¹, a zero-point energy of 146.9 meV per atom, and at 298 K an entropy of 17.9 and a heat capacity of 13.1 J/(K·mol of atoms). The lowest gap in the spectrum runs from 197 to 214 cm⁻¹."]}, "run_times": {"this_property": ["Our DFT code, r²SCAN+rVV10 single point (32 atoms, 24 k-points): 17 s on 4 vCPUs (AMD EPYC).", "Our DFT code, r²SCAN+rVV10 single point, 251 runs: from 7 s (32 atoms, 24 k-points) to 24 s (64 atoms, 12 k-points) on 16 vCPUs (AMD EPYC), summing to 65 min.", "Our DFT code, r²SCAN DFPT permittivity and Born charges with their ground state (32 atoms, 24 k-points): 1.7 min on 16 vCPUs (AMD EPYC).", "phonopy, phonon spectrum and thermal properties from given force constants (32 atoms): 18 s on 4 vCPUs (AMD EPYC).", "phonopy, phonon density of states from given force constants (32 atoms): 7 s on 4 vCPUs (AMD EPYC).", "phonopy, phonon dispersion from given force constants (32 atoms): 2 s on 4 vCPUs (AMD EPYC).", "Together these used 18 vCPU-hours."]}}